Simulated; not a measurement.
{"formula": "BaRh2Ge2", "space_group": "P2_1/c", "property": "orbital make-up of the electronic states", "method": {"name": "r²SCAN, with Löwdin's projections of the states", "program": "our DFT code", "known_error": "In our tests on 61 crystals, our DFT code and VASP agreed within 0.05 eV on a centre and 1 point on a share nine times in ten, but another choice of orbitals often changes a share by 10 to 60% of itself, and typically moves a centre by 0.1 eV, or by 0.3 for an early metal's d and 0.7 for a metal's p."}, "notes": ["Our DFT code projects the states on free atoms' orbitals, made orthogonal by Löwdin's method, and our own script averages over energy, so counts and shares are approximate.", "A shell's centre is the mean energy of the middle 80% of its filled states, over all its element's atoms, and its marks are the means around their 10% and 90% points. Its count includes its share of the bonds, so a formally empty shell has one too.", "Energies are from the Fermi level, and states are counted down to −12 eV, or −17 for Ba 5p, Ge 4s and Ge 4p. A shell may have gaps between its marks, so its centre is a mean and needn't be a level. Weight in a distant band can pull a mark far out, and the centre too.", "Densities of states are of both spins, and are converged to about 5%, except beside narrow peaks and in dips. Those at the Fermi level are averaged over about 0.1 eV, so beside a steep edge they take in its tail.", "The rest of the states lies in shells that aren't named, such as most elements' outer s, or in no orbital, as between the atoms. Most metals' empty p shells aren't projected on, so their neighbours' counts and shares take in part of that weight.", "The empty d shell of Ba is projected on for the shares, and not for the counts.", "The d shell of Ba is wide enough to take in part of the neighbours' states, so its weight at the Fermi level can be too high.", "These states are calculated without spin–orbit coupling, which would split Ba 5p."], "caution": "The crystal's structure or ground state is in some doubt; see the notes after the results.", "values": {"filled_shells": {"Ba 5p": {"electrons_per_atom": 6.0, "centre_eV": -13.69, "lower_mark_eV": -13.9, "upper_mark_eV": -13.1}, "Rh 4d": {"electrons_per_atom": 8.5, "centre_eV": -2.76, "lower_mark_eV": -4.7, "upper_mark_eV": -1.3}, "Ge 4s": {"electrons_per_atom": 1.5, "centre_eV": -9.04, "lower_mark_eV": -10.2, "upper_mark_eV": -4.9}, "Ge 4p": {"electrons_per_atom": 2.9, "centre_eV": -3.23, "lower_mark_eV": -5.6, "upper_mark_eV": -0.8}}, "states_at_the_fermi_level_per_eV_per_atom": 0.35, "mean_states_per_eV_per_atom_in_ranges_from_the_fermi_level": {"−1.5 to 0 eV": 0.49, "−0.3 to 0 eV": 0.35, "0 to 0.3 eV": 0.31, "0 to 1.5 eV": 0.48}, "shares_at_the_fermi_level_percent": {"Rh 4d": 38, "Ge 4p": 31, "Ba 5d": 19, "Ge 4s": 3, "the rest": 8}, "states_at_the_fermi_level_per_eV_per_atom_of_its_element": {"Ba 5d": 0.34, "Rh 4d": 0.33, "Ge 4s": 0.03, "Ge 4p": 0.27}}, "structure": {"cell": {"a": 8.179, "b": 6.772, "c": 7.884, "beta": 92.85}, "sites": [["Ba", "4e", 0.234, 0.115, 0.4949], ["Rh", "4e", 0.1439, 0.6652, 0.6695], ["Rh", "4e", 0.3755, 0.6019, 0.3894], ["Ge", "4e", 0.0747, 0.5797, 0.3663], ["Ge", "4e", 0.4405, 0.6517, 0.6885]], "relaxed_in": "r²SCAN", "starting_structure": "a calculated one from the Open Quantum Materials Database"}, "ground_state": {"method": "r²SCAN", "program": "our DFT code", "energy_above_hull_meV_per_atom": 16, "magnetic_order": "none"}, "notes_on_the_results": {"notes": ["Within 1.5 eV of the Fermi level the density of states, per eV and atom and averaged over about 0.1 eV, is highest (0.77) at −1.00 eV. Within 1.5 eV of the Fermi level it is lowest (0.26) at −0.45 eV.", "The remaining notes are on the crystal's structure and ground state.", "The crystal lies 16 meV per atom above another structure of this formula, one from the Materials Project in space group I4/mmm."]}, "run_times": {"this_property": ["Our DFT code, r²SCAN single point with density of states, 2 runs (20 atoms, 150 k-points, 720-point k-mesh for the density of states): 2.6 to 4.0 min each on 16 vCPUs (Intel Xeon).", "Of these, the runs added for the analysis of the shells (methods run: r²SCAN) used 64 vCPU-minutes.", "Of these, the runs added for the analysis of the Fermi level (methods run: r²SCAN) used 42 vCPU-minutes.", "A calculation may also rest on runs that weren't added for it."]}}